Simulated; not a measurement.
{"formula": "Lu2SiAt2", "space_group": "R-3m", "property": "refractive index and optical absorption", "method": {"name": "r²SCAN+rVV10 by independent particles, moved to HSE06's gap, without excitons, local fields, phonons or spin–orbit coupling", "program": "dft", "known_error": "In our test on PbTe, whose gap spin–orbit coupling nearly closes, this method falsely made it a solar cell of 28% efficiency."}, "notes": ["Local fields would lower the index and the absorption most for light polarised perpendicular to its layers. In our tests on four layered semiconductors, that index less the one within the layers was 0.2 to 0.6 too high, so a large birefringence may be half the real one, and a small one many times too small or of the wrong sign. If p, d or f levels of At form a band edge, spin–orbit coupling mixes them, which can shrink the spread between polarisations.", "Coordinates of k are in the reciprocal axes of the conventional cell.", "The remaining notes are on the crystal's structure and ground state.", "Nearly all the compounds of At from which the hull is built are copies of like elements' compounds, so a missing competing phase is likelier than usual.", "Spin–orbit coupling, left out unless a result names it, is strong in At. In our r²SCAN tests it raised four astatides' formation energies by 0.2 eV per At atom, lowered KAtF₄'s by as much, and narrowed the astatides' gaps by up to 0.9 eV.", "With spin–orbit coupling a gap in r²SCAN+rVV10 is usually too narrow, so it needn't be nearer the real one than the gap without."], "caution": "Some of these results are doubtful; see the notes after them.", "values": {"refractive_index_at_long_wavelengths": 3.41, "electronic_permittivity": 11.7, "refractive_index_at_589_nm": 2.98, "refractive_index_at_589_nm_by_polarisation": {"across c": 2.98, "along c": 3.37}, "birefringence_at_long_wavelengths": 0.746, "birefringence_at_589_nm": 0.388, "abbe_number": null, "onset_of_direct_absorption_at_1_per_μm_eV": 1.05, "onset_above_band_gap_eV": 0.63, "onset_of_direct_absorption_at_10_per_μm_eV": 1.09, "direct_absorption_at_589_nm_per_μm": 38, "efficiency_of_an_ideal_solar_cell_0.5_μm_thick_by_direct_absorption_percent": 6.8}, "structure": {"cell": {"a": 4.157, "c": 31.943}, "sites": [["Lu", "6c", 0, 0, 0.3794], ["Si", "3a", 0, 0, 0], ["At", "6c", 0, 0, 0.222]], "relaxed_in": "r²SCAN+rVV10", "starting_structure": "a guess, made by putting other elements into a structure that a learned potential had relaxed, and scaling its cell"}, "ground_state": {"method": "r²SCAN+rVV10", "program": "dft", "energy_above_hull_meV_per_atom": 0, "magnetic_order": "none"}, "notes_on_the_results": {"notes": ["Spin–orbit coupling takes much of HSE06's gap, so this spectrum, which lacks it, may be far from the real one.", "Every transition is moved up by 0.28 eV, which makes the least direct gap 1.05 eV, as in HSE06. The band gap in HSE06 is 0.42 eV, and without phonons nothing is absorbed between the two.", "The transition across r²SCAN+rVV10's least direct gap, at the zone-boundary point k = (0.5, 0, 0.5), is allowed: its Kane energy 2|p|²/m is 1.84 eV, as a mean over polarisations (2.8 across c and 0.00 along c).", "Some polarisation reaches 1 per μm at 1.05 eV, and at 1.57 eV all of them do, a spread of 0.52 eV. By axis, it is first reached at 1.05 eV across c and 1.57 eV along c.", "Up to 8 eV, the mean ε₂, smoothed by 0.1 eV, has peaks of 12 at 1.2 eV, 8.2 at 2.1 eV, 9.1 at 4.9 eV and 11 at 5.8 eV.", "Light of 589 nm lies above the direct gap, so the index there is the real part of a complex one, which we haven't tested and which can change fast with the wavelength. The mean index doesn't rise from 656 nm to 486, where it is 3.04 and 2.52, so it has no Abbe number.", "Sunlight (AM1.5G) offers 66.8 mA/cm² above the band gap of 0.42 eV, of which a film 500 nm thick on a mirror, with no reflection at its front, absorbs 45.6 by direct transitions. With only the radiative loss of a perfect absorber with that gap, a film's efficiency would be 6.8%. With so indirect a gap a real film also absorbs with a phonon's help, as silicon does, and could be far more efficient.", "Spin–orbit coupling, which is left out, leaves little or no band gap, and may move the onsets too. A solar cell's efficiency could be far from this one.", "The onsets share the error of HSE06's gap. In our tests on 27 semiconductors to which it gave under 1 eV, HSE06 missed the measured gap by 0.2 eV on average.", "The remaining notes are on the crystal's structure and ground state.", "In r²SCAN+rVV10, a gap as narrow as this crystal's is often half the real one, or less.", "Spin–orbit coupling takes the ground state's density of states at the Fermi level from 0.00 to 0.08 per eV per atom."]}, "run_times": {"this_property": ["HSE06 single point with band energies (5 atoms, 100 k-points, bands at 2 k-points): 46 s on 16 vCPUs (Intel Xeon).", "r²SCAN+rVV10 single point with independent-particle optics, 2 runs (5 atoms, 338 k-points): 57 s (1 k-point for the optics, 19 empty bands) and 40 min (39 empty bands, k·p interpolation between the k-points) on 4 vCPUs (Intel Xeon).", "Together these used 3.0 vCPU-hours."]}}